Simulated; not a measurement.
{"formula": "Cu2CoSeO6", "space_group": "C2/c", "property": "Bader charges", "method": {"name": "r²SCAN+U (U = 3 eV on Cu and 2.3 eV on Co), with Bader's analysis of the density", "program": "our DFT code", "known_error": "In our tests on over 100 crystals, our DFT code's and VASP's mean charges of an element differed by 0.01 e in the median, and by about 0.3 e at most, in perchlorates, where our DFT code's match a calculation with all the electrons."}, "notes": ["A Bader charge is not an oxidation state: in a salt it's usually smaller, and in an alloy it also counts how the atoms share the space.", "Our own script averages the atoms' charges, and gives any maximum of the density on a bond between two like atoms of a non-metal or metalloid to those atoms.", "The remaining notes are on the crystal's structure and ground state.", "In our tests on ten oxides and oxychlorides of divalent Cu, the gap in r²SCAN with a U missed measured ones by 0.4 eV on average, and was from 1.0 too narrow to 0.4 too wide.", "r²SCAN+U can choose the wrong magnetic order, or give one to a crystal that really has none.", "Where Cu is beyond divalent, the gap and the moments can be false: r²SCAN with a U gave both to LaCuO₃, whose films are paramagnetic metals (Wang et al., arXiv:2504.07369, 2025)."], "caution": "The crystal's structure or ground state is in some doubt; see the notes after the results.", "values": {"mean_charges_e": {"Cu": 1.23, "Co": 1.42, "Se": 2.78, "O": -1.11}, "mean_basin_volumes_Å3": {"Cu": 10.3, "Co": 8.7, "Se": 6.7, "O": 11.4}}, "structure": {"cell": {"a": 9.682, "b": 8.629, "c": 5.039, "beta": 82.48}, "sites": [["Cu", "8f", 0.2271, 0.1438, 0.2462], ["Co", "4e", 0, 0.4165, 0.25], ["Se", "4e", 0, 0.7773, 0.25], ["O", "8f", 0.1164, 0.2624, 0.0103], ["O", "8f", 0.108, 0.3933, 0.578], ["O", "8f", 0.1093, 0.0929, 0.576]], "relaxed_in": "r²SCAN+U (U = 3 eV on Cu and 2.3 eV on Co)", "starting_structure": "a calculated one from the Alexandria database"}, "ground_state": {"method": "r²SCAN+U", "program": "our DFT code", "energy_above_hull_meV_per_atom": 133, "magnetic_order": "antiferromagnetic"}, "notes_on_the_results": {"notes": ["The remaining notes are on the crystal's structure and ground state.", "The crystal's relaxation moved far from the starting structure."]}, "run_times": {"this_property": ["Our DFT code, r²SCAN+U single point with Bader charges (20 atoms, 196 k-points, spin-polarised): 97 s on 16 vCPUs (AMD EPYC)."]}}